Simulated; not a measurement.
{"formula": "C4H14F5N2Sc", "space_group": "Ibam", "property": "refractive index and optical absorption", "method": {"name": "r²SCAN+rVV10 by independent particles, moved to HSE06's gap, without excitons, local fields, phonons or spin–orbit coupling", "program": "dft", "known_error": "In our tests on 54 crystals with direct gaps over 1.2 eV, it missed the refractive index measured below the gap by 3% on average, while Abbe numbers were about a quarter too high, and absorption near the edge was often only half the measured."}, "notes": ["Local fields would lower the index and the absorption most for light polarised perpendicular to its chains.", "The onsets rest on HSE06's gap, which is too narrow in such halides, and leave out excitons, which lower a real edge and so take back part of that error. In our tests on five, that gap lay from 1.5 eV under the measured edge of absorption to 0.3 above it.", "The remaining notes are on the crystal's structure and ground state.", "The gap in r²SCAN+rVV10 is typically 20 to 30% too narrow, by our tests."], "values": {"refractive_index_at_long_wavelengths": 1.51, "electronic_permittivity": 2.27, "refractive_index_at_589_nm": 1.51, "refractive_index_at_589_nm_by_polarisation": {"along a": 1.52, "along b": 1.52, "along c": 1.51}, "birefringence_at_long_wavelengths": 0.008, "birefringence_at_589_nm": 0.009, "abbe_number": 85, "onset_of_direct_absorption_at_1_per_μm_eV": 8.87, "onset_above_band_gap_eV": 0.05, "onset_of_direct_absorption_at_10_per_μm_eV": 9.13, "direct_absorption_at_589_nm_per_μm": 0, "efficiency_of_an_ideal_solar_cell_0.5_μm_thick_by_direct_absorption_percent": 0.0}, "structure": {"cell": {"a": 9.098, "b": 11.274, "c": 8.245}, "sites": [["N", "8j", 0.2127, 0.2837, 0], ["H", "8j", 0.2041, 0.1936, 0], ["H", "16k", 0.0066, 0.3046, 0.1075], ["H", "16k", 0.1386, 0.5, 0.1065], ["H", "16k", 0.2309, 0.1887, 0.3967], ["Sc", "4a", 0, 0, 0.25], ["C", "8j", 0.064, 0.3373, 0], ["C", "8j", 0.0757, 0.4714, 0], ["F", "4c", 0, 0, 0], ["F", "16k", 0.1551, 0.1258, 0.2412]], "relaxed_in": "r²SCAN+rVV10", "starting_structure": "a measured one from the Crystallography Open Database"}, "ground_state": {"method": "r²SCAN+rVV10", "program": "dft", "energy_above_hull_meV_per_atom": 44, "magnetic_order": "none"}, "notes_on_the_results": {"notes": ["Every transition is moved up by 1.55 eV, which makes the least direct gap 8.83 eV, as in HSE06. That is also its band gap, to within 0.02 eV.", "The transition across r²SCAN+rVV10's least direct gap, at Γ, is forbidden or nearly so: its Kane energy 2|p|²/m is under 0.01 eV. The first transition at that point whose mean Kane energy is 1 eV or more lies 0.26 eV higher.", "Some polarisation reaches 1 per μm at 8.86 eV, and at 8.98 eV all of them do, a spread of 0.12 eV. By axis, it is first reached at 8.86 eV along a, 8.86 eV along b and 8.98 eV along c. In between, the strongest absorption falls back to 1.7 per μm, at 8.97 eV.", "Up to 16 eV, the mean ε₂, smoothed, has peaks of 1.8 at 9.8 eV, 2.7 at 12.4 eV and 2.8 at 14.9 eV."]}, "run_times": {"this_property": ["HSE06 single point with band energies (52 atoms, 16 k-points, bands at 5 k-points): 30 s on 16 vCPUs (AMD EPYC).", "r²SCAN+rVV10 single point with independent-particle optics, 2 runs (52 atoms, 45 k-points): 27 s (1 k-point for the optics, 100 empty bands) and 2.6 min (135 empty bands) on 16 vCPUs (AMD EPYC).", "Together these used 58 vCPU-minutes."]}}